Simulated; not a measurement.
{"formula": "TmAuSn", "space_group": "F-43m", "property": "Mössbauer parameters", "of": {"nucleus": "197Au"}, "method": {"name": "r²SCAN", "program": "our DFT code", "known_error": "In our tests on ten salts, and no alloy, its splittings missed the measured ones by 0.4 mm/s on average, and by as much where they were small."}, "notes": ["The parameters are for atoms at rest. They are calculated with harder PAW data than usual. Velocities are for the γ ray of 77.3 keV.", "The line was fitted to shifts from −1.47 to +2.45 mm/s, so one outside that range may be further off.", "The values leave out spin–orbit coupling.", "The remaining notes are on the crystal's structure and ground state.", "Tm is calculated as trivalent, with its 4f electrons held in the core, so their moment and levels are left out. Its PAW file is pslibrary's, regenerated with an added f projector that was set by agreement with VASP.", "In an intermetallic compound, boride, carbide or silicide of a transition metal, the gap in r²SCAN can be too wide as well as too narrow.", "With spin–orbit coupling a gap in r²SCAN is usually too narrow, so it needn't be nearer the real one than the gap without.", "The ground state's values with spin–orbit coupling are our DFT code's without it, plus the changes that VASP finds in r²SCAN, since our DFT code can't add it with our PAW files that hold 4f electrons in the core."], "structure": {"cell": {"a": 6.619}, "sites": [["Tm", "4a", 0, 0, 0], ["Au", "4c", 0.25, 0.25, 0.25], ["Sn", "4b", 0.5, 0.5, 0.5]], "relaxed_in": "r²SCAN", "starting_structure": "a measured one from the Crystallography Open Database"}, "values": {"sites": {"Au": {"isomer_shift_mm_per_s": null, "quadrupole_splitting_mm_per_s": 0}}}, "ground_state": {"method": "r²SCAN", "program": "our DFT code", "energy_above_hull_meV_per_atom": 0, "magnetic_order_without_4f_moments": "none"}, "notes_on_the_results": {"notes": ["At Au the isomer shift comes out as +4.75 mm/s.", "By Löwdin's projections, Au's d orbitals hold 9.51 electrons. These counts move charge from anions to cations, so they compare only between sites with like neighbours, and to about 0.03 electron.", "The isomer shift is against a source in Pt, from the density at the nucleus by a straight line that is fitted to the measured shifts of 12 sites. It misses those by nearly a fifth of their range, so the shift isn't given as a value. Any hyperfine field from the 4f moments of Tm is left out."]}, "run_times": {"this_property": ["Our DFT code, r²SCAN single point with electric field gradients (3 atoms, 8×8×8 k-mesh, 800 eV cutoff): 7 s on 4 vCPUs (AMD EPYC).", "Our DFT code, r²SCAN single point (3 atoms, 8×8×8 k-mesh): 5 s on 4 vCPUs (AMD EPYC).", "Together these used 48 vCPU-seconds."]}}